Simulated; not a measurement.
{"formula": "Mg3Ag4In", "space_group": "P4/mmm", "property": "plasma frequency and Fermi velocity", "method": {"name": "r²SCAN", "program": "The DFT code and BoltzTraP2 26.3.1", "known_error": "In our tests on 28 metals, its plasma frequencies missed the measured ones by 13% in the median and were mostly too high, most of all in the magnets Fe and FeSn, at 1.7 and 2.6 times the measured."}, "notes": ["BoltzTraP2 interpolated the bands from 354 irreducible k-points. The sums over the Fermi surface are at 300 K, without spin–orbit coupling. The plasma frequency is Drude's, unscreened. All electrons are taken to have one mean free path λ, which isn't calculated. Correlations that make electrons heavier are left out."], "values": {"plasma_frequency_eV": 7.54, "rms_fermi_velocity_1e5_m_per_s": 13.1, "resistivity_times_mean_free_path_1e-16_ohm_m2": 11.5, "lowest_plasma_frequency_eV": 7.32, "highest_plasma_frequency_eV": 7.64, "resistivity_times_mean_free_path_along_best_axis_1e-16_ohm_m2": 11.2, "resistivity_times_mean_free_path_along_worst_axis_1e-16_ohm_m2": 12.2}, "structure": {"cell": {"a": 4.694, "c": 6.669}, "sites": [["Mg", "1a", 0, 0, 0], ["Mg", "1b", 0, 0, 0.5], ["Mg", "1c", 0.5, 0.5, 0], ["Ag", "4i", 0, 0.5, 0.2427], ["In", "1d", 0.5, 0.5, 0.5]], "relaxed_in": "r²SCAN", "starting_structure": "a calculated one from the Alexandria database"}, "ground_state": {"method": "r²SCAN", "program": "dft", "energy_above_hull_meV_per_atom": 1, "magnetic_order": "none"}, "notes_on_the_results": {"notes": ["The plasma frequency is 7.64 eV in the ab plane and 7.32 along c, with a root mean square of 7.54. On their own k-mesh, these sums have 0.23 states per eV and atom at the Fermi level.", "The resistivity times λ is 11.2 × 10⁻¹⁶ Ω m² in the ab plane and 12.2 along c, with a harmonic mean of 11.5."]}, "run_times": {"this_property": ["r²SCAN single point with band energies, 2 runs (8 atoms, 294 k-points): 15 s (bands at 60 k-points) and 15 s (bands at 144 k-points) on 4 vCPUs (AMD EPYC).", "r²SCAN single point with band energies, 3 runs (8 atoms, 294 k-points): from 9 s to 11 s (both of those: bands at 320 k-points) on 16 vCPUs (AMD EPYC), summing to 29 s.", "BoltzTraP2, band interpolation and Boltzmann transport, 3 runs (8 atoms): from 11 s (5 bands, 60 irreducible k-points) to 14 s (7 bands, 144 irreducible k-points) on 4 vCPUs (AMD EPYC), summing to 36 s.", "Together these used 12 vCPU-minutes."]}}